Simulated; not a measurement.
{"formula": "PuZrB4", "space_group": "P6/mmm", "property": "optical response and colour of a metal", "method": {"name": "r²SCAN", "program": "dft", "known_error": "In our tests on 21 metals, its reflectance near 633 nm missed the measured one by 4 percentage points in the median, but by 19 to 28 in copper, TiN and AuAl₂, and in an earlier test by 38 in VN."}, "notes": ["The spectrum is that of independent particles, without local fields or spin–orbit coupling. The free electrons' damping isn't calculated, but taken as 0.1 eV. The transitions between bands are smeared by 0.1 eV, and their lifetimes, which would smooth peaks and dips, are left out.", "A reflectance is a flat surface's at normal incidence, and the colour is that of its mirror reflection in daylight. They and ε are means over polarisations. The film is free-standing and has that mean ε, and the sunlight is AM1.5G. The sphere is far smaller than the wavelength, and a value for a range is a mean over photon energy.", "These are the figures of the magnetic order that is given, and can change much with that order. The plasma energy and colour can be far off if the moments are false. Correlation, which makes the electrons of a narrow f band heavier, is left out, so the real plasma energies are probably lower. r²SCAN misplaces the f levels of Pu, so the transitions from or to them are unreliable.", "The lowest plasmon is taken as the first energy at which ε₁ rises through zero with an ε₂ under 2, or under 5 if that zero is sharp. The strongest peak of energy loss can lie far higher. Over 8 eV ε₁ often grazes zero, so the plasmon can be many eV wide, and another zero could have counted. Its energy hasn't been tested against measurement.", "The remaining notes are on the crystal's structure and ground state.", "A partly filled 5f shell has several states in r²SCAN, and a calculation can end in one that is up to 0.1 eV per atom above the lowest, with another gap and another ranking of the magnetic orders. In our tests, r²SCAN's volumes for metals with moments on plutonium ran from 6% too small to 10% too large.", "The ground state's moments on plutonium are the spins alone, without the orbital moments that spin–orbit coupling brings. The real moments on plutonium, and their order, may be quite different, and in many such metals they vanish.", "DFT can miss strong correlation in the 5f bands of plutonium, so the real states at the Fermi level may be quite different.", "r²SCAN can give a metal moments that are too large, or that the real one lacks, and can choose the wrong order."], "values": {"unscreened_plasma_energy_of_free_electrons_eV": 3.22, "polarisation_of_plasmon_and_onset": "across c", "lowest_plasmon_eV": 18.5, "interband_onset_eV": null, "reflectance_percent": {"450 nm": 47, "550 nm": 49, "633 nm": 51, "650 nm": 51}, "permittivity_at_633_nm": {"ε1": 4.2, "ε2": 21}, "interband_ε2": {"0.5 eV": 24, "0.75 eV": 27, "1 eV": 30, "1.25 eV": 27, "1.5 eV": 29, "2 eV": 21, "3 eV": 14, "5 eV": 10}, "colour_CIELAB": {"L*": 75, "a*": 1, "b*": 3, "C*": 3}, "sunlight_absorbed_by_an_opaque_piece_percent": 48, "daylight_through_a_10_nm_film_percent": 25, "width_of_hyperbolic_range_eV": null, "absorption_of_a_small_sphere_in_water_um2_per_um3": {"400 to 700 nm": 13, "700 to 1350 nm": 4.5}, "mean_interband_ε2_from_800_to_2500_nm": 27}, "structure": {"cell": {"a": 3.174, "c": 7.627}, "sites": [["Pu", "1a", 0, 0, 0], ["Zr", "1b", 0, 0, 0.5], ["B", "4h", "1/3", "2/3", 0.2691]], "relaxed_in": "r²SCAN", "starting_structure": "a guess, made by putting other elements into another crystal's structure, and relaxing or resizing it with learned potentials"}, "ground_state": {"method": "r²SCAN", "program": "dft", "energy_above_hull_meV_per_atom": 0, "magnetic_order": "antiferromagnetic"}, "notes_on_the_results": {"notes": ["The free electrons' plasma energy is 3.22 eV (3.3 across c and 3.1 along c). The plasmon is given for light polarised across c, where the crystal conducts best. That polarisation's ε₁ first rises through zero at 0.54 eV, but with an ε₂ of 30 that is too damped to count as a plasmon. The lowest zero that is sharp, or has little loss, is the plasmon at 18.50 eV.", "Up to 8 eV, the mean ε₂ of the transitions between bands has local peaks of 31 at 1.0 eV and 9.1 at 6.9 eV. For light polarised across c, the ε₂ of the transitions between bands is already over 1 at 0.3 eV, the lowest energy that is looked at, so no onset is given. A clear window, in which it stays under 1 just above the plasmon, is looked for only where the plasmon lies under 5 eV.", "At 633 nm, by axis, ε is 3.1 + 25i across c and 6.6 + 14i along c. Depending on the polarisation, it reflects 55% across c and 42% along c, a contrast of 14 points by the unrounded values.", "The absorption of a small sphere of it in water has no strong, clear peak between 0.5 and 5 eV, but rises to 44 μm² per μm³ by 5 eV. The sphere's plasmon needs ε₁ near −3.5 and a small ε₂.", "From 7.01 eV to 7.63 eV, ε₁ is negative for one polarisation and positive for another, and that is the widest of several such stretches. But to count as hyperbolic it has to be larger in size than ε₂ in both, and no such range is 0.05 eV wide. Within that stretch it comes nearest at 7.20 eV, where ε is −0.92 + 8.0i across c and 1.2 + 8.6i along c.", "The order of its spins splits polarisations that the structure makes alike, so its contrast between polarisations and any hyperbolic range may owe something to that order, and aren't given as values."]}, "run_times": {"this_property": ["r²SCAN single point with independent-particle optics (12 atoms, 768 k-points, 79 empty bands, k·p interpolation between the k-points, spin-polarised): 34 min on 16 vCPUs (Intel Xeon)."]}}